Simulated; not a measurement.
{"formula": "LaY3O6", "space_group": "Ia-3", "property": "phonon spectrum", "method": {"name": "harmonic phonons by finite displacements in r²SCAN", "program": "The DFT code for the forces and phonopy 4.13 for the interpolation, with our own scripts for the force constants and sums", "known_error": "In our tests of r²SCAN on insulators without moments, the highest optical frequency at Γ, without any longitudinal shift, was typically 1.3% from the measured one (91 crystals) and the entropy at 298 K 1.2% (62), with nine in ten within about 6 and 4%, but one soft polar mode was 30% too low."}, "notes": ["The force constants are from frozen waves at 3 distinct wavevectors, on a superlattice that is at least 18 Å across.", "The LO–TO splitting is from Born charges and ε∞ found by perturbation theory with r²SCAN.", "The optical frequencies at Γ are without the shift of the longitudinal modes.", "The sums over the modes are given whether or not the crystal survives to each temperature, and leave out anharmonicity and thermal expansion.", "An instability between the calculated wavevectors could be missed, as could a weak one to a uniform strain.", "The Debye temperature is that of a Debye spectrum with the same mean frequency, and can lie far from the usual one, which rests on the sound waves.", "The dispersion's lines are in the reciprocal axes of the conventional cell, and run from Γ up to the wave that doubles the primitive cell. A point with * is interpolated, which is least sure for the lowest branches, and can make a real mode imaginary. At ζ = 0 the longitudinal modes have their shift for that direction. Only the lowest and the highest modes are listed, and … stands for the rest.", "The remaining notes are on the crystal's structure and ground state.", "The gap in r²SCAN is typically 20 to 30% too narrow, by our tests."], "structure": {"cell": {"a": 10.801}, "sites": [["La", "8a", 0, 0, 0], ["Y", "24d", 0.2787, 0, 0.25], ["O", "48e", 0.1046, 0.1466, 0.6312]], "relaxed_in": "r²SCAN", "starting_structure": "an ordered model of a disordered alloy, made by putting other elements into a structure from the Materials Project or the Crystallography Open Database and relaxing it with the learned potential PET-OMat"}, "values": {"has_imaginary_modes": false, "highest_frequency_cm-1": 605, "optical_frequencies_at_gamma_cm-1": [71, 84, 84, 84, 108, 108, 123, 123, 123, 124, 124, 124, 133, 133, 133, 143, 143, 143, 147, 158, 158, 158, 180, 180, 180, 184, 184, 184, 193, 193, 209, 209, 209, 210, 210, 210, 212, 214, 214, 233, 233, 233, 248, 248, 248, 266, 266, 266, 269, 269, 269, 276, 276, 276, 285, 289, 289, 289, 294, 294, 304, 304, 304, 323, 323, 327, 327, 327, 330, 330, 330, 343, 352, 352, 352, 358, 358, 360, 360, 360, 370, 370, 378, 378, 378, 383, 383, 383, 398, 418, 418, 418, 424, 425, 425, 425, 441, 441, 441, 455, 455, 455, 481, 524, 524, 524, 540, 540, 540, 546, 554, 554, 568, 568, 572, 572, 572], "highest_longitudinal_frequency_at_gamma_cm-1": 605, "frequencies_at_zone_boundary_cm-1": {"N": [59, 59, 74, 74, 82, 82, 92, 92, 105, 105, 117, 117, 124, 124, 128, 128, 134, 134, 145, 145, 146, 146, 150, 150, 160, 160, 169, 169, 177, 177, 186, 186, 201, 201, 205, 205, 217, 217, 224, 224, 230, 230, 236, 236, 239, 239, 248, 248, 250, 250, 251, 251, 264, 264, 276, 276, 284, 284, 294, 294, 299, 299, 310, 310, 311, 311, 315, 315, 326, 326, 331, 331, 343, 343, 351, 351, 354, 354, 358, 358, 360, 360, 368, 368, 376, 376, 377, 377, 384, 384, 389, 389, 422, 422, 429, 429, 430, 430, 439, 439, 452, 452, 452, 452, 503, 503, 523, 523, 532, 532, 544, 544, 555, 555, 562, 562, 576, 576, 591, 591], "H": [70, 70, 70, 84, 93, 93, 95, 95, 95, 109, 114, 114, 114, 118, 118, 125, 125, 131, 131, 131, 141, 141, 141, 165, 182, 182, 182, 183, 183, 183, 190, 190, 190, 196, 196, 196, 211, 220, 220, 220, 225, 226, 226, 226, 226, 239, 248, 248, 250, 250, 250, 256, 256, 256, 282, 282, 282, 291, 291, 291, 296, 296, 296, 307, 307, 314, 314, 318, 318, 318, 334, 338, 338, 338, 349, 349, 349, 361, 361, 362, 366, 366, 366, 376, 376, 376, 378, 378, 378, 390, 390, 390, 420, 420, 423, 434, 437, 437, 437, 445, 445, 452, 452, 452, 506, 506, 506, 530, 535, 535, 535, 547, 547, 547, 571, 571, 571, 594, 594, 594]}, "dispersion_cm-1": {"(ζ, 0, 0)": {"ζ = 0": [0, 0, 0, 71, 84, 84, 86, 108, 108, 123, 123, 123, 124, 124, 124, 133, 133, 133, 143, 143, 144, 147, 158, 158, 158, 180, 180, 180, 184, 184, "…", 546, 554, 554, 568, 568, 572, 572, 572, 605], "ζ = 1/2*": [53, 53, 71, 79, 84, 87, 96, 101, 104, 108, 109, 111, 122, 127, 128, "…", 569, 571, 582, 585, 600], "ζ = 1": [70, 70, 70, 83, 93, 93, 95, 95, 95, 109, 114, 114, 114, 118, 118, 125, 125, 131, 131, 131, 141, 141, 141, 165, 182, 182, 182, 183, 183, 183, 190, 190, 190, 196, 196, 196, "…", 530, 535, 535, 535, 547, 547, 547, 571, 571, 571, 594, 594, 594]}, "(ζ, ζ, 0)": {"ζ = 0": [0, 0, 0, 71, 84, 84, 86, 108, 108, 123, 123, 123, 124, 124, 124, 133, 133, 133, 143, 143, 144, 147, 158, 158, 158, 180, 180, 180, 184, 184, "…", 546, 554, 554, 568, 568, 572, 572, 572, 605], "ζ = 1/4*": [33, 38, 68, 70, 84, 84, 87, 103, 107, 110, 113, 113, 125, 128, 130, 134, "…", 566, 573, 576, 580, 601], "ζ = 1/2": [58, 58, 74, 74, 82, 82, 92, 92, 105, 105, 117, 117, 124, 124, 128, 128, 134, 134, 145, 145, 146, 146, 150, 150, 160, 160, 169, 169, 177, 177, "…", 544, 544, 555, 555, 562, 562, 576, 576, 591, 591]}, "(ζ, ζ, ζ)": {"ζ = 0": [0, 0, 0, 71, 84, 84, 86, 108, 108, 123, 123, 123, 124, 124, 124, 133, 133, 133, 143, 143, 144, 147, 158, 158, 158, 180, 180, 180, 184, 184, "…", 546, 554, 554, 568, 568, 572, 572, 572, 605], "ζ = 1/2*": [65, 65, 65, 65, 77, 77, 77, 77, 111, 111, 111, 111, 135, 135, 135, 135, 139, 139, 139, 139, 154, 154, 154, 154, 169, 169, 169, 169, 180, 180, 180, 180, 187, 187, 187, 187, 223, 223, 223, 223, 240, 240, 240, 240, 241, 241, 241, 241, 252, 252, 252, 252, 265, 265, 265, 265, 293, 293, 293, 293, "…", 452, 452, 452, 452, 513, 513, 513, 513, 540, 540, 540, 540, 557, 557, 557, 557, 583, 583, 583, 583], "ζ = 1": [70, 70, 70, 83, 93, 93, 95, 95, 95, 109, 114, 114, 114, 118, 118, 125, 125, 131, 131, 131, 141, 141, 141, 165, 182, 182, 182, 183, 183, 183, 190, 190, 190, 196, 196, 196, "…", 530, 535, 535, 535, 547, 547, 547, 571, 571, 571, 594, 594, 594]}}, "density_of_states": {"bin_width_cm-1": 40, "percent_of_modes": [0, 3, 6, 11, 7, 9, 9, 10, 10, 10, 6, 4, 2, 6, 5, 0]}, "mean_frequency_cm-1": 300, "mean_frequency_by_element_cm-1": {"La": 143, "Y": 194, "O": 380}, "debye_temperature_of_the_mean_frequency_K": 576, "widest_gap_cm-1": 26, "branch_groups": [{"branches": 104, "range_cm-1": [0, 455], "kinetic_energy_percent": {"O": 55, "Y": 34, "La": 11}}, {"branches": 16, "range_cm-1": [481, 605], "kinetic_energy_percent": {"O": 95}}], "zero_point_energy_meV_per_atom": 55.9, "vibrational_free_energy_meV_per_atom": {"50 K": 56, "100 K": 54, "200 K": 44, "298 K": 26, "600 K": -68, "1000 K": -250}, "vibrational_entropy_J_per_K_mol_atoms": {"50 K": 1.2, "100 K": 5.0, "200 K": 14.0, "298 K": 21.5, "600 K": 37.2, "1000 K": 49.5}, "isochoric_heat_capacity_J_per_K_mol_atoms": {"50 K": 2.9, "100 K": 8.7, "200 K": 17.0, "298 K": 20.6, "600 K": 23.7, "1000 K": 24.5}, "isochoric_specific_heat_at_298_K_J_per_g_K": 0.41, "mean_on_site_force_constant_N_per_m": {"La": 222, "Y": 236, "O": 148}, "rms_displacement_along_one_axis_at_298_K_Å": {"La": 0.073, "Y": 0.065, "O": 0.08}, "rms_displacement_along_one_axis_at_0_K_Å": {"La": 0.033, "Y": 0.034, "O": 0.056}}, "ground_state": {"method": "r²SCAN", "program": "dft", "energy_above_hull_meV_per_atom": 26, "magnetic_order": "none"}, "notes_on_the_results": {"notes": ["The zone's boundary is listed only where a wave doubles the cell. The softest mode there has 46% of its kinetic energy on La, 41% on Y and 13% on O, and moves the atoms mostly across the wavevector. La moves furthest."]}, "run_times": {"this_property": ["r²SCAN single point (40 atoms, 32 k-points): 25 s on 4 vCPUs (Intel Xeon).", "r²SCAN single point, 48 runs: from 23 s (40 atoms, 32 k-points) to 64 s (80 atoms, 16 k-points) on 16 vCPUs (AMD EPYC), summing to 35 min.", "r²SCAN DFPT permittivity and Born charges with their ground state (40 atoms, 3×3×3 k-mesh, further k-points of its own for the field's response): 27 s on 16 vCPUs (AMD EPYC).", "phonopy, phonon spectrum and thermal properties from given force constants (40 atoms): 6 s on 4 vCPUs (AMD EPYC).", "phonopy, phonon density of states from given force constants (40 atoms): 2 s on 4 vCPUs (Intel Xeon).", "phonopy, phonon dispersion from given force constants (40 atoms): 2 s on 4 vCPUs (Intel Xeon).", "Together these used 9.6 vCPU-hours."]}}